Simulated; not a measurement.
{"formula": "Li2AgNpO6", "space_group": "C2/m", "property": "relaxed structure and formation energy", "method": {"name": "r²SCAN", "program": "dft", "known_error": "On compounds of Pa to Cm in our tests, with or without rVV10, it missed over 50 measured formation enthalpies by 0.07 to 0.08 eV per atom and 147 volumes by 2.2% on average."}, "notes": ["A learned potential took the relaxation's first steps, and DFT finished it. No distortion of lower symmetry was looked for, except any that an order of spins or orbitals brings, so the crystal may be unstable against one.", "The values with spin–orbit coupling rest on a further run, with no atom moved. All the others leave it out. With Pa to Cm we haven't tested the coupling's effect on the formation energy against measurement, and it can differ much between functionals and between programs.", "The hull is built from a list of measured and predicted phases of these elements, in the same method. Most of those were relaxed by a learned potential and then loosely by DFT, which in a few left the potential's cell as it was.", "In our tests the cohesive energies of 22 transition metals missed by 0.4 eV per atom on average, and a compound carries its elements' errors in proportion.", "In our tests the cohesive energies of Th to Cm missed by up to 1 eV per atom.", "A label such as O1 counts that element's sites, in the structure's order.", "The formation energy is relative to bcc Li, fcc Ag, α-Np and O₂ molecules.", "Our list of phases has no other structure of this formula, so none was compared.", "Neptunium has no stable isotope, so this crystal is radioactive.", "Where empty 5f levels set the gap, that in r²SCAN can be far narrower than a hybrid functional's, and we haven't tested it against measurement."], "caution": "Some of these results are doubtful; see the notes after them.", "structure": {"cell": {"a": 9.939, "b": 5.503, "c": 4.961, "beta": 113.62}, "sites": [["Li", "4i", 0.2574, 0, 0.8629], ["Ag", "2a", 0, 0, 0], ["Np", "2d", 0, 0.5, 0.5], ["O", "4i", 0.3264, 0, 0.5428], ["O", "8j", 0.0969, 0.2418, 0.8401]], "relaxed_in": "r²SCAN", "before_relaxation": {"source": "a calculated one from the Alexandria database", "space_group": "C2/m", "cell": {"a": 10.161, "b": 5.566, "c": 5.021, "beta": 113.81}, "sites": [["Li", "4i", 0.2573, 0, 0.861], ["Ag", "2a", 0, 0, 0], ["Np", "2d", 0, 0.5, 0.5], ["O", "4i", 0.3273, 0, 0.543], ["O", "8j", 0.0965, 0.2428, 0.8363]]}}, "values": {"formation_energy_eV_per_atom": -1.907, "energy_above_hull_meV_per_atom": 72, "cohesive_energy_eV_per_atom": 4.65, "band_gap_eV": 0.51, "gap_is_direct": false, "least_direct_gap_eV": 0.72, "density_g_per_cm3": 6.08, "volume_Å3_per_atom": 12.43, "magnetic_order": "none", "formation_energy_with_spin_orbit_eV_per_atom": -1.946, "band_gap_with_spin_orbit_eV": 0.46, "least_direct_gap_with_spin_orbit_eV": 0.59, "dimensions_of_bonding": 3, "is_polar": false, "nearest_neighbours_Å": {"Np–O": 1.82, "Li–O": 1.97, "Ag–O": 1.98}, "neighbours": {"Li": "5 O (1 at 1.97, 2 at 2.05 and 2 at 2.14 Å) [LiO₅ square pyramid]", "Ag": "4 O at 1.98 Å [AgO₄ square, angles 84 to 96°]", "Np": "6 O (2 at 1.82 and 4 at 2.12 Å, the nearest two 180° apart) [NpO₆ octahedron, uneven bonds, angles 84 to 96°]", "O1": "1 Np at 1.82 Å and 1 Li at 1.97 Å", "O2": "1 Ag at 1.98 Å, 2 Li at 2.05 and 2.14 Å and 1 Np at 2.12 Å"}, "shortest_distances_of_other_pairs_Å": {"Li–Ag": 2.9, "Li–Li": 3.1, "Li–Np": 3.11, "Ag–Np": 3.7}, "lowest_mixture_of_other_formulas": [{"formula": "Li2NpO4", "space_group": "Pnma", "share_of_atoms": 0.7, "formation_energy_eV_per_atom": -2.779, "structure_is_by_analogy": true}, {"formula": "AgO", "space_group": "P2_1/c", "share_of_atoms": 0.2, "formation_energy_eV_per_atom": -0.156, "structure_is_from": "the Materials Project"}, {"formula": "O2", "space_group": "C2/m", "share_of_atoms": 0.1, "formation_energy_eV_per_atom": -0.028, "structure_is_from": "the Materials Project"}], "energy_above_that_mixture_meV_per_atom": 72}, "notes_on_the_results": {"notes": ["With a gap as narrow as this crystal's, r²SCAN can put the wrong valley lowest, as it does in Ge.", "Through its 5 O, Li shares edges with 2 Li, 1 Ag and 1 Np, and corners with 2 Ag and 3 Np. Through its 4 O, Ag shares edges with 2 Li, and corners with 4 Li and 4 Np. Through its 6 O, Np shares edges with 2 Li, and corners with 6 Li and 4 Ag.", "No moments survive from a start with parallel spins.", "The band gap is indirect, from the zone-boundary point k = (0.5, 0.5, 0) to the zone-boundary point k = (1, 0, −0.5). The least direct gap lies at the zone-boundary point k = (1, 0, −0.5). Here k is in the reciprocal axes of the conventional cell.", "Spin–orbit coupling changes the gap by at most a third, and on average narrows the direct gaps by under a third of the least one, so the bands are taken not to be inverted by it."]}, "run_times": {"relaxation_and_ground_state": ["The learned potential PET-OMat, first guess at the structure, which DFT may not use (10 atoms): 8 s on 4 vCPUs (AMD EPYC).", "r²SCAN single point, 4 runs (10 atoms): from 5 s (120 k-points) to 32 s (320 k-points) on 4 vCPUs, summing to 67 s.", "r²SCAN single point (10 atoms, 72 k-points, spin-polarised): 20 s on 16 vCPUs (Intel Xeon).", "r²SCAN relaxation (10 atoms, 162 k-points, 6 steps): 18 s on 16 vCPUs (Intel Xeon).", "r²SCAN single point with band energies (10 atoms, 196 k-points, bands at 282 k-points): 15 s on 16 vCPUs (Intel Xeon).", "r²SCAN single point with band energies, 2 runs (10 atoms, 196 k-points): 8 s (bands at 39 k-points) and 8 s (bands at 26 k-points) on 4 vCPUs (AMD EPYC).", "r²SCAN+SOC single point with band energies, 2 runs (10 atoms, 120 k-points): 20 s (bands at 12 k-points) and 1.7 min (with a search for the band edges over many further k-points) on 16 vCPUs (Intel Xeon).", "Together these used 53 vCPU-minutes."]}}